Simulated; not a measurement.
{"series": "Crystals of Nd with 3 ligands bound by 5 C", "what_changes": "the ligands, or the crystal's form", "about": "These values are gathered from the members' own records, and the series may have further members that aren't given here. A pair of members is compared in the methods that have both. The methods disagree on it if two put it in opposite orders, each by more than any stated margin, and it's otherwise too close to tell if one is within that margin. Signs are counted likewise. A percentage is null where the mean size is within the margin. Agreement between methods doesn't show that they're right.", "quantities": [{"quantity": "the static energy of sublimation, in kJ/mol", "methods_and_checks": ["Plane-wave PAW DFT in VASP 6.6.1, at 520 eV, without spin–orbit coupling. rev-vdW-DF2 relaxed the crystal, with its cell and in its starting symmetry unless a mode at Γ proved clearly unstable, and the free molecule. r²SCAN-D4, r²SCAN+rVV10 and, in all but the dearest crystals, PBE0-D4 are single points on those structures. The compound is taken to stay this crystal and to evaporate whole: melting, other crystal forms, the loss of a ligand and decomposition weren't calculated, so a value doesn't show that it can be sublimed. In a check against measurements, rev-vdW-DF2 met our marks for enthalpies and temperatures, but missed our mark for changes between like compounds. They're mostly halides, carbonyls, cyclopentadienyls and β-diketonates, with no amide or alkoxide. Some vibrations, single points and gases' shapes were redone after its first scores. On 69 measured crystals the enthalpy's mean error was 13% in rev-vdW-DF2, 13% in r²SCAN-D4, 19% in r²SCAN+rVV10 and 11% in PBE0-D4, with biases of +8%, +3%, +17% and +3%. Part of that is the measurements', as two of one compound differ by 13% on average, in the 39 that have several. In rev-vdW-DF2 the change between 92 like pairs was off by 14 kJ/mol (81% of its mean size), with the right sign in 40 of the 53 changes of 10 kJ/mol or more. On 29, the kelvins at which a measured pressure is reached were off by 8%, 12%, 8% and 12%, in that order of methods, and the pressures by a mean 1.0, 1.6, 1.0 and 1.7 powers of ten. For the 16 metal-organics, hypothetical packings included, log10 of the calculated pressure over the measured one averaged +1.2, +1.9, +0.1 and +2.4, and 9 M(acac)3's entropies of sublimation were 12 to 20% too high, which r²SCAN+rVV10's high enthalpies offset. Hypothetical packings were off by 24% in 25 enthalpies and 15% in 6 temperatures, in rev-vdW-DF2. The worst temperature, ZrBr4's, was off by -44%."], "members": [{"member": "Nd(C5H4SiMe3)3 (C5H4SiMe3 is C[Si](C)(C)c1cc[cH-]c1) in Pbca, COD 4105066", "rev-vdW-DF2": 153.0, "r²SCAN-D4": 128.9, "r²SCAN+rVV10": 149.5, "PBE0-D4": 132.8}, {"member": "Nd(C13H23)3 (C13H23 is C=C(C=C([CH2-])C(C)(C)C)C(C)(C)C) in P-1, COD 7047469", "rev-vdW-DF2": 173.4, "r²SCAN-D4": 145.2, "r²SCAN+rVV10": 177.4, "PBE0-D4": 135.5}], "agreement": {"margin": 2.0, "all methods": {"on_each_member's_sign": {"agree": 2, "disagree": 0}, "on_each_pair's_order": {"agree": 1, "disagree": 0}}, "r²SCAN-D4 against rev-vdW-DF2": {"on_each_member's_sign": {"agree": 2, "disagree": 0}, "on_each_pair's_order": {"agree": 1, "disagree": 0}, "mean_difference": -26.2, "mean_absolute_difference_as_percent_of_the_mean_size": 16.0, "mean_absolute_difference_in_changes_between_members_as_percent_of_their_mean_size": 20.1}, "r²SCAN+rVV10 against rev-vdW-DF2": {"on_each_member's_sign": {"agree": 2, "disagree": 0}, "on_each_pair's_order": {"agree": 1, "disagree": 0}, "mean_difference": 0.25, "mean_absolute_difference_as_percent_of_the_mean_size": 2.3, "mean_absolute_difference_in_changes_between_members_as_percent_of_their_mean_size": 36.8}, "PBE0-D4 against rev-vdW-DF2": {"on_each_member's_sign": {"agree": 2, "disagree": 0}, "on_each_pair's_order": {"agree": 1, "disagree": 0}, "mean_difference": -29.0, "mean_absolute_difference_as_percent_of_the_mean_size": 17.8, "mean_absolute_difference_in_changes_between_members_as_percent_of_their_mean_size": 86.8}}}]}